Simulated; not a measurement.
{"formula": "Na5AgS3", "space_group": "C2/c", "property": "orbital make-up of the electronic states", "method": {"name": "r²SCAN, with Löwdin's projections of the states", "program": "our DFT code", "known_error": "In our tests on 61 crystals, our DFT code and VASP agreed within 0.05 eV on a centre and 1 point on a share nine times in ten, but another choice of orbitals often changes a share by 10 to 60% of itself, and typically moves a centre by 0.1 eV, or by 0.3 for an early metal's d and 0.7 for a metal's p."}, "notes": ["Our DFT code projects the states on free atoms' orbitals, made orthogonal by Löwdin's method, and our own script averages over energy, so counts and shares are approximate.", "A shell's centre is the mean energy of the middle 80% of its filled states, over all its element's atoms, and its marks are the means around their 10% and 90% points. Its count includes its share of the bonds, so a formally empty shell has one too.", "Energies are from the valence-band top, and states are counted down to −12 eV, or −17 for S 3p. A shell may have gaps between its marks, so its centre is a mean and needn't be a level. Weight in a distant band can pull a mark far out, and the centre too.", "The shares of the highest filled and the lowest empty state are means over any states that are degenerate with them. Those within 0.3 eV can differ, since a flatter band nearby can outweigh that state.", "The remaining notes are on the crystal's structure and ground state.", "r²SCAN puts Cu's and Ag's filled d levels too high, so such a compound's gap is typically 0.6 to 1.1 eV too narrow, and can close."], "caution": "Some of these results are doubtful; see the notes after them.", "values": {"filled_shells": {"Ag 4d": {"electrons_per_atom": 9.9, "centre_eV": -2.66, "lower_mark_eV": -3.1, "upper_mark_eV": -0.9}, "S 3p": {"electrons_per_atom": 5.3, "centre_eV": -1.27, "lower_mark_eV": -2.8, "upper_mark_eV": -0.3}}, "shares_within_0.3_eV_of_the_valence_band_top_percent": {"S 3p": 77, "Ag 4d": 20, "the rest": 3}, "shares_within_0.3_eV_of_the_conduction_band_bottom_percent": {"S 3p": 10, "the rest": 90}, "shares_of_the_highest_filled_state_percent": {"S 3p": 78, "Ag 4d": 20, "the rest": 2}, "shares_of_the_lowest_empty_state_percent": {"S 3p": 4, "the rest": 96}}, "structure": {"cell": {"a": 14.337, "b": 6.43, "c": 9.122, "beta": 108.54}, "sites": [["Na", "4e", 0, 0.245, 0.25], ["Na", "8f", 0.1646, 0.2494, 0.585], ["Na", "8f", 0.1639, 0.2515, 0.0792], ["Ag", "4e", 0, 0.7377, 0.25], ["S", "4a", 0, 0, 0], ["S", "8f", 0.1641, 0.4959, 0.8319]], "relaxed_in": "r²SCAN", "starting_structure": "a calculated one from the Alexandria database"}, "ground_state": {"method": "r²SCAN", "program": "our DFT code", "energy_above_hull_meV_per_atom": 36, "magnetic_order": "none"}, "notes_on_the_results": {"notes": ["The rest of the states lies in shells that aren't named, such as most elements' outer s, or in no orbital, as between the atoms. At the conduction-band bottom it is so large that the named shells are a poor description. Most metals' empty p shells aren't projected on, so their neighbours' counts and shares take in part of that weight."]}, "run_times": {"this_property": ["Our DFT code, r²SCAN single point with density of states (18 atoms, 75 k-points, 700-point k-mesh for the density of states): 23 s on 16 vCPUs (AMD EPYC)."]}}